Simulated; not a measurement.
{"formula": "FeNiCuGe2", "space_group": "Pmma", "property": "relaxed structure and formation energy", "method": {"name": "r²SCAN", "program": "dft", "known_error": "On magnetic metals in our tests, it missed measured formation enthalpies by 0.08 eV per atom and volumes by 2% on average. Its competing phases and elements may have used any of our builds. Put on one zero, their energies agreed within 0.13 meV per atom in nine of ten, but about one magnetic run in fifty ended in another state."}, "notes": ["A learned potential took the relaxation's first steps, and DFT finished it. No distortion of lower symmetry was looked for, except any that an order of spins or orbitals brings, so the crystal may be unstable against one.", "The hull is built from a list of measured and predicted phases of these elements, in the same method. Most of those were relaxed by a learned potential and then loosely by DFT, which in a few left the potential's cell as it was.", "In our tests the cohesive energies of 22 transition metals missed by 0.4 eV per atom on average, and a compound carries its elements' errors in proportion.", "The states at the Fermi level are averaged over about 0.1 eV.", "A label such as Ge1 counts that element's sites, in the structure's order.", "Our list of phases has no other structure of this formula, so none was compared.", "r²SCAN puts the magnetic metals Cr, Fe and Co too low in energy beside many of their compounds, so one that has been made can seem unstable, most of all where that element is among its competing phases. In our tests, the formation energies of CoSb, Co₂P, Zr₂Co, HfCo₂, FeGe, FeSi and Cr₃Si lay about 0.1 to 0.2 eV per atom above measured ones, but those of Pt's alloys with Cr or Fe (CrPt₃, FePt, FePt₃ and Fe₃Pt) lay about as far below.", "r²SCAN can give a metal moments that are too large, or that the real one lacks, and can choose the wrong order."], "values": {"formation_energy_eV_per_atom": -0.085, "energy_above_hull_meV_per_atom": 40, "cohesive_energy_eV_per_atom": 4.28, "band_gap_eV": 0.0, "states_at_fermi_level_per_eV_per_atom": 0.39, "unenhanced_sommerfeld_coefficient_mJ_per_K2_per_mol_of_atoms": 0.92, "density_g_per_cm3": 8.18, "volume_Å3_per_atom": 13.12, "magnetic_order": "antiferromagnetic", "kind_of_order_is_decided_in_this_method": true, "net_moment_μB_per_formula_unit": 0.0, "dimensions_of_bonding": 3, "is_polar": false, "nearest_neighbours_Å": {"Ni–Ge": 2.37, "Fe–Ge": 2.46, "Cu–Cu": 2.5}, "neighbours": {"Fe": "6 Ge at 2.46 Å, 2 Fe at 2.50 Å and 2 Ni at 2.62 Å", "Ni": "5 Ge (1 at 2.37, 2 at 2.41 and 2 at 2.50 Å), 4 Cu at 2.55 Å and 2 Fe at 2.62 Å", "Cu": "2 Cu at 2.50 Å, 4 Ni at 2.55 Å and 6 Ge (4 at 2.63 and 2 at 2.81 Å)", "Ge1": "3 Ni (1 at 2.37 and 2 at 2.50 Å), 2 Fe at 2.46 Å and 4 Cu at 2.63 Å", "Ge2": "2 Ni at 2.41 Å, 4 Fe at 2.46 Å and 2 Cu at 2.81 Å"}, "shortest_distances_of_other_pairs_Å": {"Ge–Ge": 3.04, "Ni–Ni": 3.32, "Fe–Cu": 3.9}, "lowest_mixture_of_other_formulas": [{"formula": "NiGe", "space_group": "Pnma", "share_of_atoms": 0.4, "formation_energy_eV_per_atom": -0.263, "structure_is_from": "the Materials Project"}, {"formula": "Fe3Ge", "space_group": "Pm-3m", "share_of_atoms": 0.267, "formation_energy_eV_per_atom": -0.075, "structure_is_from": "the Materials Project"}, {"formula": "Cu", "share_of_atoms": 0.2}, {"formula": "Ge", "share_of_atoms": 0.133}], "energy_above_that_mixture_meV_per_atom": 40}, "structure": {"cell": {"a": 4.996, "b": 3.875, "c": 6.78}, "sites": [["Fe", "2a", 0, 0, 0], ["Ni", "2e", 0.25, 0, 0.3391], ["Cu", "2d", 0, 0.5, 0.5], ["Ge", "2e", 0.25, 0, 0.6882], ["Ge", "2f", 0.25, 0.5, 0.1283]], "relaxed_in": "r²SCAN", "before_relaxation": {"source": "a calculated one, made by putting other elements into a structure from the Materials Project or the Crystallography Open Database and relaxing it with the learned potential PET-OMat", "space_group": "Pmma", "cell": {"a": 5.007, "b": 3.918, "c": 6.782}, "sites": [["Fe", "2a", 0, 0, 0], ["Ni", "2e", 0.25, 0, 0.3389], ["Cu", "2d", 0, 0.5, 0.5], ["Ge", "2e", 0.25, 0, 0.6909], ["Ge", "2f", 0.25, 0.5, 0.1213]]}}, "notes_on_the_results": {"notes": ["The formation energy is relative to ferromagnetic bcc Fe, ferromagnetic fcc Ni, fcc Cu and diamond Ge."]}, "run_times": {"relaxation_and_ground_state": ["The learned potential PET-OMat, first guess at the structure, which DFT may not use (10 atoms): 9 s on 4 vCPUs (AMD EPYC).", "r²SCAN single point, 2 runs (10 atoms, spin-polarised): 9 s (72 k-points) and 1.7 min (630 k-points) on 4 vCPUs.", "r²SCAN relaxation (10 atoms, 280 k-points, spin-polarised, 5 steps): 4 s on one H100 GPU.", "r²SCAN single point, 8 runs (10 atoms, light settings): from 13 s (240 k-points) to 28 s (288 k-points, spin-polarised) on 4 vCPUs (AMD EPYC), summing to 2.6 min.", "r²SCAN single point, 16 runs (spin-polarised): from 8 s (20 atoms, 120 k-points, light settings) to 34 s (20 atoms, 350 k-points) on 16 vCPUs (AMD EPYC), summing to 4.9 min.", "r²SCAN relaxation, 4 runs (20 atoms, spin-polarised): from 34 s (144 k-points, 6 steps) to 87 s (189 k-points, 6 steps) on 16 vCPUs (AMD EPYC), summing to 3.6 min.", "r²SCAN single point with band energies (20 atoms, 350 k-points, bands at 170 k-points, spin-polarised): 68 s on 16 vCPUs (AMD EPYC).", "Together these used 2.9 vCPU-hours and 4 s of an H100."]}}